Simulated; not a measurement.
{"formula": "Cs2TlIrBr6", "space_group": "Fm-3m", "property": "spin–orbit splittings at the band edges", "method": {"name": "r²SCAN with spin–orbit coupling", "program": "dft", "known_error": "In our tests on 11 semiconductors with no atom heavier than tellurium, r²SCAN's split-off energies were typically 5% under the measured ones (in Carrier and Wei, arXiv:cond-mat/0403409), while its gaps are usually too narrow, and its spin splittings have had only one test against measurement (Sakano et al., arXiv:1205.3005)."}, "notes": ["The bands, and so the gap, were made self-consistent with spin–orbit coupling, with no atom moved.", "The crystal has an inversion, which with time reversal keeps every level twofold, so no band's spins are split.", "The remaining notes are on the crystal's structure and ground state.", "In our tests on compounds of Rh, Ir, Pd, Pt or Au with oxygen or a halogen, the gap in r²SCAN+rVV10 was typically 30 to 50% narrower than HSE06's, which may itself be too wide.", "With spin–orbit coupling a gap in r²SCAN+rVV10 is usually too narrow, so it needn't be nearer the real one than the gap without."], "values": {"r²SCAN_gap_without_the_coupling_eV": 1.77, "r²SCAN_gap_with_the_coupling_eV": 1.38, "valence_top_at": "X", "conduction_bottom_at": "L", "valence_spin_splitting_meV": 0, "valence_spin_splitting_coefficient_α_eV_Å": 0, "conduction_spin_splitting_meV": 0, "conduction_spin_splitting_coefficient_α_eV_Å": 0}, "structure": {"cell": {"a": 11.093}, "sites": [["Cs", "8c", 0.25, 0.25, 0.25], ["Tl", "4a", 0, 0, 0], ["Ir", "4b", 0.5, 0.5, 0.5], ["Br", "24e", 0.2749, 0, 0]], "relaxed_in": "r²SCAN+rVV10", "starting_structure": "a calculated one from the Open Quantum Materials Database"}, "ground_state": {"method": "r²SCAN+rVV10", "program": "dft", "energy_above_hull_meV_per_atom": 14, "magnetic_order": "none"}, "notes_on_the_results": {"notes": ["Without the coupling, the valence edge at X has three levels within 393 meV. With it, the second pair of levels there lies 488 meV lower than the first, and the third 821 meV lower. The closest fit to one threefold level has a split-off energy of 586 meV, with the reverse of the coupling's sign in p orbitals. That doesn't count as a value, since levels so far apart may be unrelated, and fit by chance.", "Without the coupling, the conduction edge isn't a threefold level that lies clear of the other bands, so it gets no split-off energy."]}, "run_times": {"this_property": ["r²SCAN single point, 2 runs (10 atoms): 10 s (3×3×3 k-mesh) and 10 s (5×5×5 k-mesh) on 4 vCPUs (Intel Xeon).", "r²SCAN single point with band energies, 4 runs (10 atoms, 3×3×3 k-mesh): from 9 s (bands at 15 k-points) to 13 s (bands at 22 k-points) on 4 vCPUs (Intel Xeon), summing to 42 s.", "r²SCAN+SOC single point with band energies (10 atoms, 3×3×3 k-mesh, with a search for the band edges over many further k-points): 8 s on 16 vCPUs (Intel Xeon).", "Together these used 6.3 vCPU-minutes."]}}